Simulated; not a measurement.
{"series": "Crystals in Fm-3m with 2 H and 1 X in the primitive cell: Hall coefficients", "what_changes": "the element X, and at times its site or the structure's type", "about": "These values are gathered from the members' own records, and the series may have further members that aren't given here. A pair of members is compared in the methods that have both. The methods disagree on it if two put it in opposite orders, each by more than any stated margin, and it's otherwise too close to tell if one is within that margin. Signs are counted likewise. A percentage is null where the mean size is within the margin. Agreement between methods doesn't show that they're right.", "quantities": [{"quantity": "the mean weak-field Hall coefficient at 295 K, for equal mean free paths, in 1e-10 m³/C", "methods_and_checks": ["Plane-wave PAW DFT, on perfect crystals at zero pressure, some of which may really be disordered, or stable only at another pressure or temperature. The main method is r²SCAN. Every method takes the main one's 0 K lattice. The transport is semiclassical, and the scattering isn't calculated: all states are assumed to have equal paths. The mean is a third of the Hall tensor's trace, and is negative for electrons. Our Hall coefficients missed their lab check, which was fixed beforehand for equal paths. In 15 nonmagnetic compounds at room temperature, two of them silicides and none an aluminide, the main method's differed from the measured ones by a median 59%, with one sign wrong, and 5 of 14 elements' signs were wrong too. For equal times the compounds' differed by 57%, with no sign wrong. With the phonons' own scattering they differed by 39%, with no sign wrong, in the 14 that gave a value. Most of the measurements are of films or were read off figures, and three doubtful ones were left out. Other studies of three of our worst misses, which we looked for only afterwards, differ from those used by up to tenfold and lie nearer to ours, so these figures may overstate our errors up to twofold."], "members": [{"member": "ScH2 (Fm-3m)", "r²SCAN": 0.141, "PBEsol": 0.281, "LAK": 0.14, "HSE06": 0.135}, {"member": "YH2 (Fm-3m)", "r²SCAN": 0.128, "PBEsol": 0.128, "LAK": 0.129, "HSE06": 0.125, "r²SCAN with spin–orbit coupling": 0.129}, {"member": "ZrH2 (Fm-3m)", "note": "Its lattice has imaginary harmonic phonons at 295 K in r²SCAN, PBEsol and RPBE, of up to 5.9i meV. Whether the real crystal keeps this structure wasn't calculated.", "r²SCAN": -1.43, "PBEsol": -1.28, "LAK": -1.63, "HSE06": -2.15, "r²SCAN with spin–orbit coupling": -1.35}, {"member": "NbH2 (Fm-3m)", "r²SCAN": -1.36, "PBEsol": -1.34, "LAK": -1.34, "HSE06": -1.32, "r²SCAN with spin–orbit coupling": -1.35}, {"member": "LaH2 (Fm-3m)", "r²SCAN": -0.145, "PBEsol": -0.171, "LAK": -0.128, "HSE06": -0.078, "r²SCAN with spin–orbit coupling": -0.142}, {"member": "LuH2 (Fm-3m)", "r²SCAN": 0.137, "PBEsol": 0.137, "LAK": 0.138, "HSE06": 0.13, "r²SCAN with spin–orbit coupling": 0.139}, {"member": "TaH2 (Fm-3m)", "r²SCAN": -1.71, "PBEsol": -1.72, "LAK": -1.71, "HSE06": -1.66, "r²SCAN with spin–orbit coupling": -1.69}], "agreement": {"margin": 0.05, "all methods": {"on_each_member's_sign": {"agree": 7, "disagree": 0}, "on_each_pair's_order": {"agree": 16, "disagree": 2, "too_close_to_tell": 3}}, "PBEsol against r²SCAN": {"on_each_member's_sign": {"agree": 7, "disagree": 0}, "on_each_pair's_order": {"agree": 17, "disagree": 1, "too_close_to_tell": 3}, "mean_difference": 0.0391, "mean_absolute_difference_as_percent_of_the_mean_size": 6.9, "mean_absolute_difference_in_changes_between_members_as_percent_of_their_mean_size": 8.3}, "LAK against r²SCAN": {"on_each_member's_sign": {"agree": 7, "disagree": 0}, "on_each_pair's_order": {"agree": 18, "disagree": 0, "too_close_to_tell": 3}, "mean_difference": -0.0231, "mean_absolute_difference_as_percent_of_the_mean_size": 4.8, "mean_absolute_difference_in_changes_between_members_as_percent_of_their_mean_size": 6.9}, "HSE06 against r²SCAN": {"on_each_member's_sign": {"agree": 7, "disagree": 0}, "on_each_pair's_order": {"agree": 17, "disagree": 1, "too_close_to_tell": 3}, "mean_difference": -0.0827, "mean_absolute_difference_as_percent_of_the_mean_size": 17.7, "mean_absolute_difference_in_changes_between_members_as_percent_of_their_mean_size": 24.8}, "r²SCAN with spin–orbit coupling against r²SCAN": {"on_each_member's_sign": {"agree": 6, "disagree": 0}, "on_each_pair's_order": {"agree": 13, "disagree": 0, "too_close_to_tell": 2}, "mean_difference": 0.0193, "mean_absolute_difference_as_percent_of_the_mean_size": 2.4, "mean_absolute_difference_in_changes_between_members_as_percent_of_their_mean_size": 3.0}}}, {"quantity": "the mean weak-field Hall coefficient at 295 K, for equal relaxation times, in 1e-10 m³/C", "methods_and_checks": ["Plane-wave PAW DFT, on perfect crystals at zero pressure, some of which may really be disordered, or stable only at another pressure or temperature. The main method is r²SCAN. Every method takes the main one's 0 K lattice. The transport is semiclassical, and the scattering isn't calculated: all states are assumed to have equal times. The mean is a third of the Hall tensor's trace, and is negative for electrons. Our Hall coefficients missed their lab check, which was fixed beforehand for equal paths. In 15 nonmagnetic compounds at room temperature, two of them silicides and none an aluminide, the main method's differed from the measured ones by a median 59%, with one sign wrong, and 5 of 14 elements' signs were wrong too. For equal times the compounds' differed by 57%, with no sign wrong. With the phonons' own scattering they differed by 39%, with no sign wrong, in the 14 that gave a value. Most of the measurements are of films or were read off figures, and three doubtful ones were left out. Other studies of three of our worst misses, which we looked for only afterwards, differ from those used by up to tenfold and lie nearer to ours, so these figures may overstate our errors up to twofold."], "members": [{"member": "ScH2 (Fm-3m)", "r²SCAN": 0.089, "PBEsol": 0.461, "LAK": 0.09, "HSE06": 0.079}, {"member": "YH2 (Fm-3m)", "r²SCAN": -0.049, "PBEsol": -0.057, "LAK": -0.041, "HSE06": -0.048, "r²SCAN with spin–orbit coupling": -0.049}, {"member": "ZrH2 (Fm-3m)", "note": "Its lattice has imaginary harmonic phonons at 295 K in r²SCAN, PBEsol and RPBE, of up to 5.9i meV. Whether the real crystal keeps this structure wasn't calculated.", "r²SCAN": -1.3, "PBEsol": -1.73, "LAK": -0.982, "HSE06": -1.2, "r²SCAN with spin–orbit coupling": -1.36}, {"member": "NbH2 (Fm-3m)", "r²SCAN": -1.69, "PBEsol": -1.57, "LAK": -1.73, "HSE06": -1.59, "r²SCAN with spin–orbit coupling": -1.75}, {"member": "LaH2 (Fm-3m)", "r²SCAN": -0.916, "PBEsol": -0.982, "LAK": -0.865, "HSE06": -0.743, "r²SCAN with spin–orbit coupling": -0.909}, {"member": "LuH2 (Fm-3m)", "r²SCAN": 0.021, "PBEsol": 0.016, "LAK": 0.028, "HSE06": 0.006, "r²SCAN with spin–orbit coupling": 0.024}, {"member": "TaH2 (Fm-3m)", "r²SCAN": -1.63, "PBEsol": -1.57, "LAK": -1.66, "HSE06": -1.55, "r²SCAN with spin–orbit coupling": -1.81}], "agreement": {"margin": 0.05, "all methods": {"on_each_member's_sign": {"agree": 5, "disagree": 0, "too_close_to_tell": 2}, "on_each_pair's_order": {"agree": 18, "disagree": 3}}, "PBEsol against r²SCAN": {"on_each_member's_sign": {"agree": 5, "disagree": 0, "too_close_to_tell": 2}, "on_each_pair's_order": {"agree": 18, "disagree": 2, "too_close_to_tell": 1}, "mean_difference": 0.00614, "mean_absolute_difference_as_percent_of_the_mean_size": 18.6, "mean_absolute_difference_in_changes_between_members_as_percent_of_their_mean_size": 28.8}, "LAK against r²SCAN": {"on_each_member's_sign": {"agree": 5, "disagree": 0, "too_close_to_tell": 2}, "on_each_pair's_order": {"agree": 21, "disagree": 0}, "mean_difference": 0.045, "mean_absolute_difference_as_percent_of_the_mean_size": 8.0, "mean_absolute_difference_in_changes_between_members_as_percent_of_their_mean_size": 12.6}, "HSE06 against r²SCAN": {"on_each_member's_sign": {"agree": 5, "disagree": 0, "too_close_to_tell": 2}, "on_each_pair's_order": {"agree": 20, "disagree": 0, "too_close_to_tell": 1}, "mean_difference": 0.0613, "mean_absolute_difference_as_percent_of_the_mean_size": 8.4, "mean_absolute_difference_in_changes_between_members_as_percent_of_their_mean_size": 8.9}, "r²SCAN with spin–orbit coupling against r²SCAN": {"on_each_member's_sign": {"agree": 4, "disagree": 0, "too_close_to_tell": 2}, "on_each_pair's_order": {"agree": 14, "disagree": 1}, "mean_difference": -0.0483, "mean_absolute_difference_as_percent_of_the_mean_size": 5.5, "mean_absolute_difference_in_changes_between_members_as_percent_of_their_mean_size": 8.7}}}, {"quantity": "the mean weak-field Hall coefficient at 295 K, for the phonons' own scattering, in 1e-10 m³/C", "methods_and_checks": ["Plane-wave PAW DFT, on perfect crystals at zero pressure, some of which may really be disordered, or stable only at another pressure or temperature. The main method is r²SCAN. The linearised Boltzmann equation was solved at 295 K, at each functional's own 0 K lattice and without spin–orbit coupling, with harmonic phonons and their couplings from density-functional perturbation theory. It leaves out thermal expansion, anharmonicity, defects and all other scattering. The mean is a third of the Hall tensor's trace, and is negative for electrons. Our Hall coefficients missed their lab check, which was fixed beforehand for equal paths. In 15 nonmagnetic compounds at room temperature, two of them silicides and none an aluminide, the main method's differed from the measured ones by a median 59%, with one sign wrong, and 5 of 14 elements' signs were wrong too. For equal times the compounds' differed by 57%, with no sign wrong. With the phonons' own scattering they differed by 39%, with no sign wrong, in the 14 that gave a value. Most of the measurements are of films or were read off figures, and three doubtful ones were left out. Other studies of three of our worst misses, which we looked for only afterwards, differ from those used by up to tenfold and lie nearer to ours, so these figures may overstate our errors up to twofold."], "members": [{"member": "ScH2 (Fm-3m)", "r²SCAN": 0.122, "PBEsol": 1.19, "RPBE": 0.128}, {"member": "YH2 (Fm-3m)", "r²SCAN": 0.132, "PBEsol": 0.141, "RPBE": 0.129}, {"member": "ZrH2 (Fm-3m)", "note": "Its lattice has imaginary harmonic phonons at 295 K in r²SCAN, PBEsol and RPBE, of up to 5.9i meV. Whether the real crystal keeps this structure wasn't calculated. There's no value in r²SCAN, PBEsol and RPBE."}, {"member": "NbH2 (Fm-3m)", "r²SCAN": -1.97, "PBEsol": -1.71, "RPBE": -1.79}, {"member": "LaH2 (Fm-3m)", "note": "In r²SCAN, PBEsol and RPBE the program puts the Hall tensor's numerical error at over 5%.", "r²SCAN": -0.06, "PBEsol": 0.018, "RPBE": -0.08}, {"member": "LuH2 (Fm-3m)", "r²SCAN": 0.115, "PBEsol": 0.12, "RPBE": 0.11}, {"member": "TaH2 (Fm-3m)", "r²SCAN": -2.45, "PBEsol": -2.15, "RPBE": -2.25}], "agreement": {"margin": 0.05, "all methods": {"on_each_member's_sign": {"agree": 5, "disagree": 0, "too_close_to_tell": 1}, "on_each_pair's_order": {"agree": 12, "disagree": 0, "too_close_to_tell": 3}}, "PBEsol against r²SCAN": {"on_each_member's_sign": {"agree": 5, "disagree": 0, "too_close_to_tell": 1}, "on_each_pair's_order": {"agree": 12, "disagree": 0, "too_close_to_tell": 3}, "mean_difference": 0.287, "mean_absolute_difference_as_percent_of_the_mean_size": 35.5, "mean_absolute_difference_in_changes_between_members_as_percent_of_their_mean_size": 32.9}, "RPBE against r²SCAN": {"on_each_member's_sign": {"agree": 6, "disagree": 0}, "on_each_pair's_order": {"agree": 12, "disagree": 0, "too_close_to_tell": 3}, "mean_difference": 0.0597, "mean_absolute_difference_as_percent_of_the_mean_size": 8.5, "mean_absolute_difference_in_changes_between_members_as_percent_of_their_mean_size": 8.6}}}, {"quantity": "the transverse magnetoresistance at 295 K, in 10 T and for a path of 10 nm, in %", "methods_and_checks": ["Plane-wave PAW DFT, on perfect crystals at zero pressure, some of which may really be disordered, or stable only at another pressure or temperature. The main method is r²SCAN. Every method takes the main one's 0 K lattice. The transport is semiclassical, and the scattering isn't calculated: all states are assumed to have equal paths. It's a mean over three axes at right angles, and has no lab check."], "members": [{"member": "ScH2 (Fm-3m)", "r²SCAN": 0.047, "PBEsol": 0.069, "LAK": 0.047, "HSE06": 0.048}, {"member": "YH2 (Fm-3m)", "r²SCAN": 0.063, "PBEsol": 0.063, "LAK": 0.063, "HSE06": 0.063, "r²SCAN with spin–orbit coupling": 0.063}, {"member": "ZrH2 (Fm-3m)", "note": "Its lattice has imaginary harmonic phonons at 295 K in r²SCAN, PBEsol and RPBE, of up to 5.9i meV. Whether the real crystal keeps this structure wasn't calculated.", "r²SCAN": 0.53, "PBEsol": 0.55, "LAK": 0.51, "HSE06": 0.44, "r²SCAN with spin–orbit coupling": 0.55}, {"member": "NbH2 (Fm-3m)", "r²SCAN": 0.41, "PBEsol": 0.42, "LAK": 0.44, "HSE06": 0.46, "r²SCAN with spin–orbit coupling": 0.4}, {"member": "LaH2 (Fm-3m)", "r²SCAN": 0.12, "PBEsol": 0.12, "LAK": 0.11, "HSE06": 0.11, "r²SCAN with spin–orbit coupling": 0.12}, {"member": "LuH2 (Fm-3m)", "r²SCAN": 0.055, "PBEsol": 0.056, "LAK": 0.055, "HSE06": 0.056, "r²SCAN with spin–orbit coupling": 0.055}, {"member": "TaH2 (Fm-3m)", "r²SCAN": 0.45, "PBEsol": 0.44, "LAK": 0.44, "HSE06": 0.47, "r²SCAN with spin–orbit coupling": 0.46}], "agreement": {"margin": 0.01, "all methods": {"on_each_member's_sign": {"agree": 7, "disagree": 0}, "on_each_pair's_order": {"agree": 15, "disagree": 2, "too_close_to_tell": 4}}, "PBEsol against r²SCAN": {"on_each_member's_sign": {"agree": 7, "disagree": 0}, "on_each_pair's_order": {"agree": 18, "disagree": 0, "too_close_to_tell": 3}, "mean_difference": 0.00614, "mean_absolute_difference_as_percent_of_the_mean_size": 3.8, "mean_absolute_difference_in_changes_between_members_as_percent_of_their_mean_size": 5.6}, "LAK against r²SCAN": {"on_each_member's_sign": {"agree": 7, "disagree": 0}, "on_each_pair's_order": {"agree": 18, "disagree": 0, "too_close_to_tell": 3}, "mean_difference": -0.00143, "mean_absolute_difference_as_percent_of_the_mean_size": 4.2, "mean_absolute_difference_in_changes_between_members_as_percent_of_their_mean_size": 7.0}, "HSE06 against r²SCAN": {"on_each_member's_sign": {"agree": 7, "disagree": 0}, "on_each_pair's_order": {"agree": 16, "disagree": 2, "too_close_to_tell": 3}, "mean_difference": -0.004, "mean_absolute_difference_as_percent_of_the_mean_size": 10.3, "mean_absolute_difference_in_changes_between_members_as_percent_of_their_mean_size": 18.6}, "r²SCAN with spin–orbit coupling against r²SCAN": {"on_each_member's_sign": {"agree": 6, "disagree": 0}, "on_each_pair's_order": {"agree": 14, "disagree": 0, "too_close_to_tell": 1}, "mean_difference": 0.00333, "mean_absolute_difference_as_percent_of_the_mean_size": 2.5, "mean_absolute_difference_in_changes_between_members_as_percent_of_their_mean_size": 4.7}}}]}